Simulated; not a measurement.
{"formula": "Sr2MgH6", "space_group": "P-3m1", "property": "spin–orbit splittings at the band edges", "method": {"name": "r²SCAN with spin–orbit coupling", "program": "dft", "known_error": "In our tests on 11 semiconductors with no atom heavier than tellurium, r²SCAN's split-off energies were typically 5% under the measured ones (in Carrier and Wei, arXiv:cond-mat/0403409), while its gaps are usually too narrow, and its spin splittings have had only one test against measurement (Sakano et al., arXiv:1205.3005)."}, "notes": ["The bands, and so the gap, were made self-consistent with spin–orbit coupling, with no atom moved.", "The crystal has an inversion, which with time reversal keeps every level twofold, so no band's spins are split.", "Coordinates of k are in the reciprocal axes of the conventional cell.", "The remaining notes are on the crystal's structure and ground state.", "The gap in r²SCAN is typically 20 to 30% too narrow, by our tests."], "values": {"r²SCAN_gap_without_the_coupling_eV": 3.31, "r²SCAN_gap_with_the_coupling_eV": 3.31, "valence_top_at": "K", "conduction_bottom_at": "near k = (0, 0.48, 0.34)", "valence_spin_splitting_meV": 0, "valence_spin_splitting_coefficient_α_eV_Å": 0, "conduction_spin_splitting_meV": 0, "conduction_spin_splitting_coefficient_α_eV_Å": 0}, "structure": {"cell": {"a": 5.471, "c": 4.187}, "sites": [["Sr", "2d", "1/3", "2/3", 0.2636], ["Mg", "1a", 0, 0, 0], ["H", "6i", 0.1767, 0.8233, 0.7652]], "relaxed_in": "r²SCAN", "starting_structure": "a calculated one from the Materials Project"}, "ground_state": {"method": "r²SCAN", "program": "dft", "energy_above_hull_meV_per_atom": 5, "magnetic_order": "none"}, "notes_on_the_results": {"notes": ["Without the coupling, neither edge is a threefold level that lies clear of the other bands, so no split-off energy is given."]}, "run_times": {"this_property": ["r²SCAN+SOC single point with band energies (9 atoms, 150 k-points, with a search for the band edges over many further k-points): 6 s on 16 vCPUs (AMD EPYC)."]}}